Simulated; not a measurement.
{"material": "Im-3m Ta(110) on Cmcm CsCuO(110)", "family": "metals on semiconductors and insulators", "design": {"substrate": "CsCuO", "film": "Ta", "fit": 1}, "method": "One abrupt interface between two stoichiometric slabs in vacuum, at 0 K, with the film strained to the substrate. Indices are on the axes of each space group's standard setting. Each crystal was relaxed beforehand in r²SCAN+rVV10 in VASP. The learned potential PET-MAD ranked its faces and endings, and with D3 chose the arrangement, and but for magnetic metals and some other magnets set the film's thinning and inner displacements and each slab's far face, which DFT holds as they are. r²SCAN+rVV10 in our DFT code (PAW, 480 eV, dipole correction) relaxed up to 6 Å on each side of the interface, and the same atoms of each slab alone, for up to three pairs of endings. The values are those of the pair with the highest work of separation less the cost of its two cuts, which is the potential's less what the bare slabs gain in DFT. Band edges are those of the unstrained bulk crystals in HSE06, plus any spin–orbit shift from r²SCAN in VASP, lined up by the atoms' potentials in each slab's middle, and followed to the interface along any field there.", "check_against_measurements": {"summary": "The barriers were compared with published measurements on 249 pairs, whatever face was measured and with a pair's two barriers related by its measured gap, and were 0.45 eV off for electrons and 0.53 for holes (root mean square), with the largest misses on wide gaps. Their differences between two substrates under one metal beat predicting none, though for electrons only narrowly without the gaps of over 5 eV, but those between two metals on one substrate didn't: they were 0.44 eV off against 0.38, though 70% of those measured at 0.2 eV or more had the right sign. The works were compared with those of 62 pairs, mostly from liquid drops on ceramics or glass and then raised by 28% (the median by which the solid metals' calculated surface energies exceed their liquids' measured surface tensions), and were 0.76 J/m² too high on average, most of all on nitrides, SiC and diamond, and their differences were worse than predicting none (1.04 against 0.54 J/m²). The dipole is unchecked. Where two metals' barriers were calculated to differ by 0.65 eV or more, the measured difference was typically a third of that, so a ranking of metals is the calculation's, and may not hold in real contacts. The 25 electron barriers that were calculated at 0.6 eV or less, with 1.5 eV or more for holes, were 0.5 eV too low on average. About a fifth of the library was added after this comparison: most of its magnets, ordered alloys and semimetals, every crystal of over 24 atoms, and those with Pr, Nd or a noble gas. Eleven electron barriers with those metals, seven of them Cr's, were then 0.77 eV off, or 0.43 without Cr on BN, which was 2.2 eV too low. Three more were stopped unfinished.", "properties": {"electron barrier": {"bar": "missed, with an error in a change of substrate of 0.63 eV, against a bar of 0.40 and 1.31 for predicting no change", "least_change_taken_as_resolved": "0.65 eV"}, "hole barrier": {"bar": "missed, with an error in a change of substrate of 0.80 eV, against a bar of 0.40 and 1.71 for predicting no change", "least_change_taken_as_resolved": "0.8 eV"}}, "failed": {"a barrier's change between two metals on one substrate": "an error of 0.44 eV, against a bar of 0.40 and 0.38 for predicting no change", "work of separation": "an error in a change of 1.04 J/m², against a bar of 0.45 and 0.54 for predicting no change"}}, "known_limit": "Against measurements of liquid metals on crystals with a gap, this method's works of separation did worse than predicting no change. They are those of ideal, clean faces, and can be many times the measured ones, above all on diamond, SiC and nitrides.", "warnings": ["Nothing tests how far the two crystals would react in time, or whether this interface could be grown. Other faces, endings or oxygen contents can give very different values."], "caution": "Some of these results are doubtful; see the notes after them.", "substrate": {"formula": "CsCuO", "space_group": "Cmcm", "lattice_lengths_A": [6.007, 10.218, 4.916], "face": "(110)", "cells_in_the_ending": 1, "outer_planes_before_relaxing": "Cs, O at 1.0 Å, Cu₂ at 1.7 Å, O at 2.3 Å", "on_the_relaxed_bare_face": "each element's outermost atom lies at a depth of 0.0 Å for Cs, 1.0 Å for O and 1.6 Å for Cu", "hse06_gap_eV": 2.19, "r2scan_rvv10_gap_without_spin_orbit_coupling_eV": 1.18, "spin_orbit_coupling_included": true, "bare_ionisation_energy_eV": 2.44, "bare_electron_affinity_eV": 0.25}, "film": {"formula": "Ta", "space_group": "Im-3m", "lattice_lengths_A": [3.294, 3.294, 3.294], "face": "(110)", "cells_in_the_ending": 1, "outer_planes_before_relaxing": "Ta, Ta at 2.3 Å", "note": "The lattice lengths are the unstrained crystal's, and the bare levels the strained film's.", "bare_work_function_eV": 4.96}, "fit": "15 cells of Ta(110) on 4 of CsCuO(110), with [001] along [001], in 116.5 Å² and 195 atoms; the film is strained by +1.8% and −0.5% in the plane and −0.5% along its normal", "values": {"electron_barrier_eV": 1.56, "hole_barrier_eV": 0.62, "work_of_separation_J_per_m2": 0.44, "shortest_distance_across_A": 3.92, "interface_dipole_eV": 3.15}, "standard_errors": {"electron_barrier_eV": 0.2, "hole_barrier_eV": 0.2, "interface_dipole_eV": 0.2}, "definitions": {"electron_barrier_eV": "The substrate's conduction edge less the Fermi level.", "hole_barrier_eV": "The Fermi level less the substrate's valence edge.", "work_of_separation_J_per_m2": "The energy to part the interface into two relaxed slabs, with the film still strained.", "shortest_distance_across_A": "The shortest distance between an atom of the substrate and one of the film.", "interface_dipole_eV": "How far joining raises the film's levels against the substrate's, from where a common vacuum level puts them.", "standard_errors": "Rough allowances for tied endings, a field in a slab, charge in r²SCAN's bands or a semimetal's gap on the k-mesh. They aren't statistical, and leave out the method's own error."}, "search": ["the learned potential PET-MAD, with D3's dispersion, relaxed 32 placings, and has a work of separation of 0.33 J/m² for this one", "CsCuO ends, before relaxing and in one cell of its face, in Cs, O at 1.0 Å, Cu₂ at 1.7 Å, O at 2.3 Å"], "other_endings": [], "bonding": "shortest distance across 3.92 Å (Ta–Cs, the film's atom first); contacts within 1.17 times their covalent radii and 0.7 Å of both atoms' shortest: Ta–Cs 12.0 per nm² at 3.92–4.75 Å", "structure": {"cell_A": [[-9.832, 0.0, 0.0], [-4.916, -11.852, 0.0], [0.0, 0.0, 50.4]], "symbols": "Cs O Cu Cu O Cs Cs O Cu Cu O Cs Cs O Cu Cu O Cs Cs O Cu Cu O Cs Cs O Cu Cu O Cs Cs O Cu Cu O Cs Cs O Cu Cu O Cs Cs O Cu Cu O Cs Cs O Cu Cu O Cs Cs O Cu Cu O Cs Cs O Cu Cu O Cs Cs O Cu Cu O Cs Cs O Cu Cu O Cs Cs O Cu Cu O Cs Cs O Cu Cu O Cs Cs O Cu Cu O Cs Cs O Cu Cu O Cs Cs O Cu Cu O Cs Cs O Cu Cu O Cs Cs O Cu Cu O Cs Ta Ta Ta Ta Ta Ta Ta Ta Ta Ta Ta Ta Ta Ta Ta Ta Ta Ta Ta Ta Ta Ta Ta Ta Ta Ta Ta Ta Ta Ta Ta Ta Ta Ta Ta Ta Ta Ta Ta Ta Ta Ta Ta Ta Ta Ta Ta Ta Ta Ta Ta Ta Ta Ta Ta Ta Ta Ta Ta Ta Ta Ta Ta Ta Ta Ta Ta Ta Ta Ta Ta Ta Ta Ta Ta", "substrate_atoms": 120, "positions_from_the_learned_potential_A": [[-8.6, -2.49, 6.76], [-6.16, -0.91, 7.76], [-9.84, -5.65, 8.36], [-7.38, -5.64, 8.36], [-8.61, -4.45, 8.97], [-6.15, -2.86, 10.04], [-8.6, -5.54, 11.89], [-6.15, -3.88, 12.87], [-9.83, -2.72, 13.55], [-7.37, -2.72, 13.55], [-8.6, -1.56, 14.23], [-6.15, -5.83, 15.21], [-8.6, -2.66, 17.07], [-6.15, -1.0, 18.05], [-9.83, -5.76, 18.73], [-7.37, -5.76, 18.73], [-8.6, -4.61, 19.41], [-6.15, -2.94, 20.39], [-8.6, -5.7, 22.25], [-6.15, -4.04, 23.23], [-9.83, -2.88, 23.91], [-7.37, -2.88, 23.91], [-8.6, -1.72, 24.59], [-6.15, -0.06, 25.57], [-8.62, -2.66, 27.51], [-6.18, -1.07, 28.5], [-9.86, -5.81, 29.09], [-7.4, -5.81, 29.09], [-8.63, -4.63, 29.66], [-6.17, -3.07, 30.81], [-3.68, -2.49, 6.76], [-1.24, -0.91, 7.76], [-4.93, -5.65, 8.36], [-2.46, -5.64, 8.36], [-3.7, -4.45, 8.97], [-1.23, -2.86, 10.04], [-3.69, -5.54, 11.89], [-11.06, -3.88, 12.87], [-4.92, -2.72, 13.55], [-2.46, -2.72, 13.55], [-3.69, -1.56, 14.23], [-11.06, -5.83, 15.21], [-3.69, -2.66, 17.07], [-1.23, -1.0, 18.05], [-4.92, -5.76, 18.73], [-2.46, -5.76, 18.73], [-3.69, -4.61, 19.41], [-1.23, -2.94, 20.39], [-3.69, -5.7, 22.25], [-11.06, -4.04, 23.23], [-4.92, -2.88, 23.91], [-2.46, -2.88, 23.91], [-3.69, -1.72, 24.59], [-1.23, -0.06, 25.57], [-3.71, -2.63, 27.48], [-1.24, -1.07, 28.5], [-4.95, -5.8, 29.04], [-2.48, -5.79, 29.03], [-3.72, -4.58, 29.55], [-11.1, -3.07, 30.81], [-8.6, -8.41, 6.76], [-6.16, -6.84, 7.76], [-9.84, -11.57, 8.36], [-7.38, -11.57, 8.36], [-8.61, -10.37, 8.97], [-6.15, -8.78, 10.04], [-8.6, -11.47, 11.89], [-6.15, -9.81, 12.87], [-9.83, -8.65, 13.55], [-7.37, -8.65, 13.55], [-8.6, -7.49, 14.23], [-6.15, -11.75, 15.21], [-8.6, -8.58, 17.07], [-6.15, -6.92, 18.05], [-9.83, -11.69, 18.73], [-7.37, -11.69, 18.73], [-8.6, -10.53, 19.41], [-6.15, -8.87, 20.39], [-8.6, -11.63, 22.25], [-6.15, -9.97, 23.23], [-9.83, -8.81, 23.91], [-7.37, -8.81, 23.91], [-8.6, -7.65, 24.59], [-6.15, -5.99, 25.57], [-8.63, -8.57, 27.48], [-6.18, -7.01, 28.48], [-9.86, -11.72, 29.07], [-7.39, -11.71, 29.07], [-8.63, -10.51, 29.58], [-6.16, -8.95, 30.83], [-3.68, -8.41, 6.76], [-11.07, -6.84, 7.76], [-4.93, -11.57, 8.36], [-12.3, -11.57, 8.36], [-13.53, -10.37, 8.97], [-11.07, -8.78, 10.04], [-13.52, -11.47, 11.89], [-11.06, -9.81, 12.87], [-4.92, -8.65, 13.55], [-12.29, -8.65, 13.55], [-3.69, -7.49, 14.23], [-11.06, -11.75, 15.21], [-3.69, -8.58, 17.07], [-11.06, -6.92, 18.05], [-4.92, -11.69, 18.73], [-12.29, -11.69, 18.73], [-13.52, -10.53, 19.41], [-11.06, -8.87, 20.39], [-13.52, -11.63, 22.25], [-11.06, -9.97, 23.23], [-4.92, -8.81, 23.91], [-12.29, -8.81, 23.91], [-3.69, -7.65, 24.59], [-11.06, -5.99, 25.57], [-3.7, -8.61, 27.5], [-11.09, -7.0, 28.47], [-4.94, -11.73, 29.11], [-12.31, -11.72, 29.11], [-13.54, -10.53, 29.68], [-11.12, -8.95, 30.82], [-3.74, -1.72, 43.64], [-5.37, -1.72, 41.45], [-3.73, -1.72, 39.1], [-5.37, -1.72, 36.74], [-3.74, -1.72, 34.52], [-5.38, -4.09, 43.64], [-7.01, -4.09, 41.45], [-5.37, -4.09, 39.1], [-7.02, -4.08, 36.74], [-5.37, -4.1, 34.57], [-7.02, -6.46, 43.64], [-8.65, -6.46, 41.45], [-7.01, -6.46, 39.1], [-8.65, -6.45, 36.73], [-7.02, -6.45, 34.52], [-8.65, -8.83, 43.64], [-10.29, -8.83, 41.45], [-8.65, -8.83, 39.1], [-10.29, -8.83, 36.75], [-8.65, -8.82, 34.54], [-10.29, -11.2, 43.64], [-11.93, -11.2, 41.45], [-10.29, -11.2, 39.1], [-11.93, -11.2, 36.74], [-10.29, -11.21, 34.56], [-7.02, -1.72, 43.64], [-8.65, -1.72, 41.45], [-7.01, -1.72, 39.1], [-8.65, -1.71, 36.74], [-7.02, -1.7, 34.55], [-8.65, -4.09, 43.64], [-10.29, -4.09, 41.45], [-8.65, -4.09, 39.1], [-10.28, -4.08, 36.74], [-8.65, -4.09, 34.53], [-10.29, -6.46, 43.64], [-11.93, -6.46, 41.45], [-10.29, -6.46, 39.1], [-11.93, -6.46, 36.74], [-10.29, -6.45, 34.52], [-11.93, -8.83, 43.64], [-3.73, -8.83, 41.45], [-11.93, -8.83, 39.1], [-3.73, -8.82, 36.75], [-11.93, -8.82, 34.56], [-13.57, -11.2, 43.64], [-5.37, -11.2, 41.45], [-13.57, -11.2, 39.1], [-5.37, -11.2, 36.74], [-13.57, -11.19, 34.52], [-10.29, -1.72, 43.64], [-2.1, -1.72, 41.45], [-10.29, -1.72, 39.1], [-2.1, -1.72, 36.74], [-10.28, -1.7, 34.55], [-2.1, -4.09, 43.64], [-3.73, -4.09, 41.45], [-2.1, -4.09, 39.1], [-3.73, -4.09, 36.76], [-2.1, -4.1, 34.57], [-3.74, -6.46, 43.64], [-5.37, -6.46, 41.45], [-3.73, -6.46, 39.1], [-5.38, -6.46, 36.74], [-3.74, -6.47, 34.53], [-5.38, -8.83, 43.64], [-7.01, -8.83, 41.45], [-5.37, -8.83, 39.1], [-7.02, -8.83, 36.75], [-5.38, -8.82, 34.57], [-7.02, -11.2, 43.64], [-8.65, -11.2, 41.45], [-7.01, -11.2, 39.1], [-8.65, -11.2, 36.75], [-7.02, -11.21, 34.56]], "relaxed_positions_A": [[-8.6, -2.49, 6.76], [-6.16, -0.91, 7.76], [-9.84, -5.65, 8.36], [-7.38, -5.64, 8.36], [-8.61, -4.45, 8.97], [-6.15, -2.86, 10.04], [-8.6, -5.54, 11.89], [-6.15, -3.88, 12.87], [-9.83, -2.72, 13.55], [-7.37, -2.72, 13.55], [-8.6, -1.56, 14.23], [-6.15, -5.83, 15.21], [-8.6, -2.66, 17.07], [-6.15, -1.0, 18.05], [-9.83, -5.76, 18.73], [-7.37, -5.76, 18.73], [-8.6, -4.61, 19.41], [-6.15, -2.94, 20.39], [-8.6, -5.7, 22.25], [-6.15, -4.04, 23.23], [-9.83, -2.88, 23.91], [-7.37, -2.88, 23.91], [-8.6, -1.72, 24.59], [-6.15, -0.06, 25.57], [-8.62, -2.7, 27.45], [-6.16, -1.09, 28.45], [-9.85, -5.84, 29.05], [-7.4, -5.84, 29.05], [-8.62, -4.65, 29.59], [-6.16, -3.06, 30.78], [-3.68, -2.49, 6.76], [-1.24, -0.91, 7.76], [-4.93, -5.65, 8.36], [-2.46, -5.64, 8.36], [-3.7, -4.45, 8.97], [-1.23, -2.86, 10.04], [-3.69, -5.54, 11.89], [-11.06, -3.88, 12.87], [-4.92, -2.72, 13.55], [-2.46, -2.72, 13.55], [-3.69, -1.56, 14.23], [-11.06, -5.83, 15.21], [-3.69, -2.66, 17.07], [-1.23, -1.0, 18.05], [-4.92, -5.76, 18.73], [-2.46, -5.76, 18.73], [-3.69, -4.61, 19.41], [-1.23, -2.94, 20.39], [-3.69, -5.7, 22.25], [-11.06, -4.04, 23.23], [-4.92, -2.88, 23.91], [-2.46, -2.88, 23.91], [-3.69, -1.72, 24.59], [-1.23, -0.06, 25.57], [-3.7, -2.7, 27.45], [-1.25, -1.09, 28.45], [-4.94, -5.84, 29.04], [-2.48, -5.84, 29.04], [-3.71, -4.65, 29.58], [-11.09, -3.06, 30.78], [-8.6, -8.41, 6.76], [-6.16, -6.84, 7.76], [-9.84, -11.57, 8.36], [-7.38, -11.57, 8.36], [-8.61, -10.37, 8.97], [-6.15, -8.78, 10.04], [-8.6, -11.47, 11.89], [-6.15, -9.81, 12.87], [-9.83, -8.65, 13.55], [-7.37, -8.65, 13.55], [-8.6, -7.49, 14.23], [-6.15, -11.75, 15.21], [-8.6, -8.58, 17.07], [-6.15, -6.92, 18.05], [-9.83, -11.69, 18.73], [-7.37, -11.69, 18.73], [-8.6, -10.53, 19.41], [-6.15, -8.87, 20.39], [-8.6, -11.63, 22.25], [-6.15, -9.97, 23.23], [-9.83, -8.81, 23.91], [-7.37, -8.81, 23.91], [-8.6, -7.65, 24.59], [-6.15, -5.99, 25.57], [-8.62, -8.63, 27.45], [-6.17, -7.03, 28.45], [-9.85, -11.76, 29.06], [-7.39, -11.76, 29.06], [-8.62, -10.57, 29.6], [-6.15, -8.98, 30.79], [-3.68, -8.41, 6.76], [-11.07, -6.84, 7.76], [-4.93, -11.57, 8.36], [-12.3, -11.57, 8.36], [-13.53, -10.37, 8.97], [-11.07, -8.78, 10.04], [-13.52, -11.47, 11.89], [-11.06, -9.81, 12.87], [-4.92, -8.65, 13.55], [-12.29, -8.65, 13.55], [-3.69, -7.49, 14.23], [-11.06, -11.75, 15.21], [-3.69, -8.58, 17.07], [-11.06, -6.92, 18.05], [-4.92, -11.69, 18.73], [-12.29, -11.69, 18.73], [-13.52, -10.53, 19.41], [-11.06, -8.87, 20.39], [-13.52, -11.63, 22.25], [-11.06, -9.97, 23.23], [-4.92, -8.81, 23.91], [-12.29, -8.81, 23.91], [-3.69, -7.65, 24.59], [-11.06, -5.99, 25.57], [-3.7, -8.63, 27.44], [-11.08, -7.03, 28.45], [-4.93, -11.76, 29.05], [-12.31, -11.76, 29.05], [-13.54, -10.57, 29.59], [-11.1, -8.98, 30.79], [-3.74, -1.72, 43.68], [-5.38, -1.72, 41.48], [-3.74, -1.72, 39.13], [-5.38, -1.72, 36.83], [-3.74, -1.72, 34.61], [-5.38, -4.09, 43.68], [-7.01, -4.09, 41.48], [-5.38, -4.09, 39.13], [-7.02, -4.09, 36.83], [-5.37, -4.09, 34.62], [-7.02, -6.46, 43.68], [-8.65, -6.46, 41.48], [-7.01, -6.46, 39.13], [-8.65, -6.46, 36.83], [-7.01, -6.47, 34.6], [-8.66, -8.83, 43.68], [-10.29, -8.83, 41.48], [-8.65, -8.83, 39.13], [-10.29, -8.83, 36.84], [-8.65, -8.83, 34.61], [-10.29, -11.2, 43.68], [-11.93, -11.2, 41.48], [-10.29, -11.2, 39.13], [-11.93, -11.2, 36.82], [-10.29, -11.2, 34.59], [-7.02, -1.72, 43.68], [-8.65, -1.72, 41.48], [-7.01, -1.72, 39.13], [-8.65, -1.72, 36.83], [-7.01, -1.72, 34.61], [-8.66, -4.09, 43.68], [-10.29, -4.09, 41.48], [-8.65, -4.09, 39.13], [-10.29, -4.09, 36.83], [-8.65, -4.09, 34.6], [-10.29, -6.46, 43.68], [-11.93, -6.46, 41.48], [-10.29, -6.46, 39.13], [-11.93, -6.46, 36.82], [-10.29, -6.47, 34.6], [-11.93, -8.83, 43.68], [-3.74, -8.83, 41.48], [-11.93, -8.83, 39.13], [-3.74, -8.83, 36.84], [-11.93, -8.83, 34.63], [-13.57, -11.2, 43.68], [-5.38, -11.2, 41.48], [-13.57, -11.2, 39.13], [-5.37, -11.2, 36.82], [-13.57, -11.2, 34.58], [-10.29, -1.72, 43.68], [-2.1, -1.72, 41.48], [-10.29, -1.72, 39.13], [-2.1, -1.72, 36.83], [-10.29, -1.72, 34.62], [-2.1, -4.09, 43.68], [-3.74, -4.09, 41.48], [-2.1, -4.09, 39.13], [-3.74, -4.09, 36.84], [-2.1, -4.08, 34.62], [-3.74, -6.46, 43.68], [-5.38, -6.46, 41.48], [-3.74, -6.46, 39.13], [-5.37, -6.46, 36.82], [-3.74, -6.47, 34.59], [-5.38, -8.83, 43.68], [-7.01, -8.83, 41.48], [-5.38, -8.83, 39.13], [-7.02, -8.83, 36.84], [-5.38, -8.83, 34.63], [-7.02, -11.2, 43.68], [-8.65, -11.2, 41.48], [-7.01, -11.2, 39.13], [-8.65, -11.2, 36.83], [-7.01, -11.2, 34.59]], "largest_force_eV_per_A": 0.076}, "notes_on_the_results": {"warnings": ["The Fermi level has reached r²SCAN's own valence band, whose carriers hold it back, so the barriers are less sure. The edges are read just behind the relaxed atoms.", "The calculated cell of CsCuO differs in shape from its measured one by over 5%, so the fit and the strains may not be the real crystal's."]}, "run_times": ["structure search with the learned potential PET-MAD and D3 (195 atoms): 265 s on 16 vCPUs (AMD EPYC).", "r²SCAN+rVV10 potentials and edges of a bulk crystal in our DFT code (6 atoms): 5 s on 16 vCPUs (AMD EPYC).", "HSE06 band edges of a bulk crystal in our DFT code (6 atoms): 8 s on 16 vCPUs (AMD EPYC).", "r²SCAN+rVV10 relaxation of a slab in our DFT code, 3 runs (75 to 195 atoms): 116 to 1,870 s each on 16 vCPUs (Intel Xeon).", "r²SCAN+rVV10 single point of a slab in our DFT code (195 atoms): 858 s on 60 vCPUs (Intel Xeon).", "r²SCAN+rVV10 single point of a slab in our DFT code, 2 runs (75 to 120 atoms): 195 to 436 s each on 16 vCPUs (Intel Xeon)."]}